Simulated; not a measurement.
{"formula": "SiSe2", "space_group": "Ibam", "property": "electric field gradients and quadrupole couplings", "method": {"name": "r²SCAN+rVV10", "program": "dft", "known_error": "In our tests on 74 crystals, 83 quadrupole couplings of various elements lay typically 10% from the measured ones, and within 25% four times in five, though small ones can be far off."}, "notes": ["The gradients are for atoms at rest. Vzz is the tensor's principal value of largest size.", "The remaining notes are on the crystal's structure and ground state.", "A real form can lie above another if it is made at high pressure or temperature. DFT can also misrank two forms, as r²SCAN puts rutile above anatase, and hcp Co above bcc.", "The gap in r²SCAN+rVV10 is typically 20 to 30% too narrow, by our tests."], "caution": "The crystal's structure or ground state is in some doubt; see the notes after the results.", "values": {"sites": {"Si": {"Vzz_1e21_V_per_m2": 0.27, "asymmetry": 0.61}, "Se": {"Vzz_1e21_V_per_m2": -32.1, "asymmetry": 0.48, "Vzz_axis": "at 89° to its shortest bond (to Si)"}}}, "structure": {"cell": {"a": 5.998, "b": 9.571, "c": 5.849}, "sites": [["Si", "4a", 0, 0, 0.25], ["Se", "8j", 0.2146, 0.1244, 0]], "relaxed_in": "r²SCAN+rVV10", "starting_structure": "a measured one from the Crystallography Open Database"}, "ground_state": {"method": "r²SCAN+rVV10", "program": "dft", "energy_above_hull_meV_per_atom": 15, "magnetic_order": "none"}, "notes_on_the_results": {"notes": ["By Löwdin's projections, Se's p orbital along the axis of Vzz holds 1.77 electrons, and the two across it 1.33 each on average. These counts move charge from anions to cations, so they compare only between sites with like neighbours, and to about 0.03 electron. They can explain a change of tens of percent in a gradient, but no smaller one.", "The remaining notes are on the crystal's structure and ground state.", "The crystal lies 15 meV per atom above another structure of this formula, one built by analogy with a form of SiS₂, in space group P2_1/c, whose strongest bonds, judged by their lengths, form layers."]}, "run_times": {"this_property": ["r²SCAN+rVV10 single point with electric field gradients (6 atoms, 245 k-points): 8 s on 4 vCPUs (AMD EPYC).", "r²SCAN+rVV10 single point (6 atoms, 245 k-points): 8 s on 4 vCPUs (AMD EPYC).", "Together these used 64 vCPU-seconds."]}}